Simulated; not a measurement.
{"material": "amorphous Ta₇₆Bi₂₄ oxide", "nominal_atomic_percent": {"Bi": 7.36, "O": 69.33, "Ta": 23.31}, "how_its_cells_were_made": "The learned potential PET-MAD-S 1.6 cooled 6 melts of about 100 atoms (starting temperature 4100 to 4400 K) at 91 to 97 K/ps, with its pressure corrected to DFT's, to 45% of their starting temperature, and then to 300 K in a few ps. VASP, in r²SCAN+rVV10 without spin, then relaxed each glass's atoms and volume at 0 K. Springs kept the hot anions from pairing. So fast a quench leaves more disorder than a real glass has, and the composition may really crystallise or unmix.", "cell": "Number 6 of 6. One cell's values scatter about the glass's.", "atoms_in_the_cell": {"Bi": 8, "O": 72, "Ta": 24}, "structure": {"method": "A learned potential's quench, last relaxed in r²SCAN+rVV10 by our DFT code.", "cubic_cell_side_angstrom": 11.456, "positions_angstrom": {"Bi": [[1.15, 0.36, 6.28], [5.1, 6.84, 3.32], [8.92, 3.1, 6.95], [7.35, 9.54, 4.58], [11.4, 8.07, 10.38], [9.3, 3.07, 10.79], [4.14, 10.19, 8.98], [6.4, 5.34, 0.16]], "O": [[6.22, 1.86, 10.94], [0.71, 1.5, 10.61], [7.57, 10.73, 6.53], [10.73, 3.88, 8.99], [1.45, 10.72, 1.36], [7.35, 4.43, 5.96], [5.09, 2.58, 1.87], [3.92, 8.53, 6.41], [6.75, 4.52, 3.16], [9.2, 8.27, 7.33], [2.96, 3.89, 3.64], [8.83, 3.43, 3.96], [7.48, 2.22, 8.3], [6.29, 8.55, 2.73], [7.71, 1.94, 5.61], [7.66, 9.46, 0.45], [1.03, 3.83, 1.88], [10.69, 7.69, 4.93], [2.78, 11.35, 10.25], [0.4, 4.09, 4.59], [4.17, 6.31, 7.37], [6.15, 11.22, 1.49], [5.02, 2.11, 4.96], [7.27, 6.36, 7.78], [3.09, 3.86, 6.95], [10.71, 7.32, 0.9], [4.85, 4.19, 10.14], [3.65, 6.35, 10.0], [7.15, 6.95, 10.5], [2.26, 10.47, 3.97], [5.03, 4.59, 5.14], [9.92, 6.41, 9.27], [9.45, 8.88, 9.97], [3.24, 11.22, 6.43], [2.28, 3.74, 9.43], [10.6, 10.6, 0.33], [7.93, 3.25, 1.16], [3.61, 5.04, 1.27], [4.81, 7.44, 0.94], [5.41, 10.39, 4.66], [7.55, 4.13, 10.11], [8.77, 11.38, 9.34], [1.69, 6.54, 5.66], [5.45, 4.19, 7.85], [2.19, 8.12, 0.97], [7.21, 1.73, 3.23], [7.25, 9.07, 8.68], [10.4, 10.38, 6.9], [1.4, 9.11, 6.3], [2.32, 1.69, 2.49], [6.1, 7.1, 5.27], [8.72, 11.07, 3.89], [10.16, 1.51, 5.81], [10.78, 1.69, 3.15], [10.04, 4.52, 0.82], [1.83, 5.84, 8.25], [4.35, 1.79, 8.91], [1.3, 5.83, 0.0], [1.58, 1.38, 8.04], [3.08, 2.38, 11.44], [1.11, 6.39, 2.97], [10.74, 5.4, 6.56], [0.32, 7.61, 7.95], [2.75, 8.6, 8.82], [4.09, 10.09, 1.66], [1.93, 2.0, 5.08], [0.5, 10.07, 9.64], [8.4, 0.75, 0.54], [3.52, 8.33, 3.69], [10.19, 5.58, 3.13], [5.12, 9.48, 10.68], [7.85, 6.14, 1.63]], "Ta": [[6.7, 1.52, 1.35], [9.14, 1.41, 4.23], [3.67, 4.81, 8.66], [0.02, 5.75, 1.45], [6.6, 3.23, 4.54], [8.63, 10.16, 7.85], [3.3, 3.09, 1.64], [3.12, 6.56, 0.28], [6.01, 2.8, 9.31], [0.94, 11.19, 11.05], [5.8, 9.35, 0.96], [3.52, 3.19, 5.27], [0.92, 2.69, 3.37], [5.95, 5.73, 6.56], [11.33, 5.46, 8.28], [8.18, 7.42, 9.07], [8.63, 4.65, 2.39], [3.7, 9.91, 5.16], [2.54, 9.49, 2.3], [0.25, 5.98, 4.61], [8.9, 10.61, 11.11], [11.0, 8.62, 6.52], [2.5, 1.88, 9.58], [2.44, 7.58, 7.26]]}}, "density": {"method": "The volume that VASP's r²SCAN+rVV10 gave after the learned potential's quench.", "known_error": "It was 4% from the measured density (root mean square) in 45 oxide glasses and dense films.", "g_per_cm3": 7.91}, "thermal_conductivity": {"method": "Calculated by the harmonic theory of Allen and Feldman, in r²SCAN+rVV10 without spin, by our plane-wave PAW DFT code. That relaxed the cell's atoms again at its volume, to 0.003 eV/Å, and found its force constants by perturbation theory, at 500 eV and Γ. They were interpolated to 4×4×4 wavevectors, with the long-ranged forces of the Born charges. A mode's diffusivity sums its couplings to the others by the heat flux, and we gave that sum's delta function a Gaussian's standard deviation of 1 meV, which is four spacings of the lower half of the modes. The modes have Bose–Einstein statistics, and the structure is frozen at every temperature. Anharmonicity, the long free paths of sound waves, any electrons' heat and a film's interfaces are left out.", "known_error": "It usually reads low, and it failed its check on films. For about 55 bulk oxide glasses at room temperature, it gave a median 0.8 of the measured value, and 0.65 to 1.1 for eight in ten. About a quarter of those were measured as diffusivities, which we multiplied by our own heat capacities. For 19 oxide and nitride films the median was 0.8 too, but that range was 0.5 to 1.6, and it predicted the changes between one laboratory's films no better than assuming none. In–Zn and In–Ga–Zn oxides read 0.45 to 0.75, and no oxide of Hf or Zr could be checked. Other temperatures are nearly unchecked, and the cold values can be much lower still, as Si₃N₄'s was at 100 K.", "at_300_k_w_per_m_k": 0.582, "along_x_y_and_z_at_300_k_w_per_m_k": [0.633, 0.509, 0.605], "by_temperature_w_per_m_k": {"100 K": 0.301, "150 K": 0.403, "200 K": 0.48, "250 K": 0.539, "300 K": 0.582, "400 K": 0.64, "500 K": 0.674, "600 K": 0.695}}, "dielectric_response": {"method": "Perturbation theory in r²SCAN+rVV10 by our DFT code, on a shifted 2×2×2 mesh, with the ions' part from the harmonic modes at Γ. One soft mode can dominate that part in a cell.", "known_error": "These weren't themselves checked against measurements. In 356 oxide cells both constants were a median 2% above those of a method in VASP, whose static constant erred by about 25% against measured oxides. That one was 1.6 to 1.8 times too high for five of nine films with much La or Zr, and only 0.4 to 0.6 of the four highest measured constants, those of Nb₂O₅, SrTa₂O₆, LaLuO₃ and a bismuth borate.", "electronic_dielectric_constant": 4.46, "static_dielectric_constant": 22.3, "mean_born_charges_e": {"Bi": 4.31, "O": -2.49, "Ta": 6.04}}, "run_times": ["r²SCAN+rVV10 relaxation, perturbation theory with a field and Allen–Feldman sums in our DFT code (104 atoms): 767 s on 16 vCPUs (AMD EPYC)."]}